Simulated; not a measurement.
{"formula": "Ta3V3Ir2", "space_group": "R32", "property": "orbital make-up of the electronic states", "method": {"name": "r²SCAN, with Löwdin's projections of the states", "program": "our DFT code", "known_error": "In our tests on 61 crystals, our DFT code and VASP agreed within 0.05 eV on a centre and 1 point on a share nine times in ten, but another choice of orbitals often changes a share by 10 to 60% of itself, and typically moves a centre by 0.1 eV, or by 0.3 for an early metal's d and 0.7 for a metal's p."}, "notes": ["Our DFT code projects the states on free atoms' orbitals, made orthogonal by Löwdin's method, and our own script averages over energy, so counts and shares are approximate.", "A shell's centre is the mean energy of the middle 80% of its filled states, over all its element's atoms, and its marks are the means around their 10% and 90% points. Its count includes its share of the bonds, so a formally empty shell has one too.", "Energies are from the Fermi level, and states are counted down to −12 eV, or −17 for Ta 5d and V 3d. A shell may have gaps between its marks, so its centre is a mean and needn't be a level. Weight in a distant band can pull a mark far out, and the centre too.", "Densities of states are of both spins, and are converged to about 5%, except beside narrow peaks and in dips. Those at the Fermi level are averaged over about 0.1 eV, so beside a steep edge they take in its tail.", "The rest of the states lies in shells that aren't named, such as most elements' outer s, or in no orbital, as between the atoms. Most metals' empty p shells aren't projected on, so their neighbours' counts and shares take in part of that weight.", "These states are calculated without spin–orbit coupling, which would split Ir 5d and Ta 5d."], "structure": {"cell": {"a": 7.01, "c": 8.614}, "sites": [["Ta", "9d", 0.7471, 0, 0], ["V", "9e", 0.2468, 0, 0.5], ["Ir", "6c", 0, 0, 0.2521]], "relaxed_in": "r²SCAN", "starting_structure": "a calculated one from the Open Quantum Materials Database"}, "values": {"filled_shells": {"Ta 5d": {"electrons_per_atom": 4.1, "centre_eV": -2.69, "lower_mark_eV": -5.2, "upper_mark_eV": -0.8}, "V 3d": {"electrons_per_atom": 3.9, "centre_eV": -1.88, "lower_mark_eV": -4.6, "upper_mark_eV": -0.5}, "Ir 5d": {"electrons_per_atom": 7.8, "centre_eV": -3.89, "lower_mark_eV": -5.1, "upper_mark_eV": -1.9}}, "states_at_the_fermi_level_per_eV_per_atom": 0.43, "mean_states_per_eV_per_atom_in_ranges_from_the_fermi_level": {"−1.5 to 0 eV": 0.91, "−0.3 to 0 eV": 0.42, "0 to 0.3 eV": 0.83, "0 to 1.5 eV": 0.99}, "shares_at_the_fermi_level_percent": {"V 3d": 54, "Ta 5d": 23, "Ir 5d": 12, "the rest": 11}, "states_at_the_fermi_level_per_eV_per_atom_of_its_element": {"Ta 5d": 0.27, "V 3d": 0.63, "Ir 5d": 0.2}}, "ground_state": {"method": "r²SCAN", "program": "our DFT code", "energy_above_hull_meV_per_atom": 26, "magnetic_order": "none"}, "notes_on_the_results": {"notes": ["Within 1.5 eV of the Fermi level the density of states, per eV and atom and averaged over about 0.1 eV, is highest (1.49) at −1.45 eV. It stays above half of that from −2.12 to −0.73 eV, which reaches beyond those 1.5 eV. Within 1.5 eV of the Fermi level it is lowest (0.40) at −0.10 eV."]}, "run_times": {"this_property": ["Our DFT code, r²SCAN single point with density of states (8 atoms, 7×7×7 k-mesh, 13×13×13 k-mesh for the density of states): 20 s on 16 vCPUs (AMD EPYC)."]}}